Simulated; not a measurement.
{"formula": "MgPdF6", "space_group": "P-31c", "property": "Seebeck coefficient against doping and temperature", "of": {"carriers": "holes"}, "method": {"name": "Boltzmann equation at a constant relaxation time, on HSE06's bands with spin–orbit coupling, as our own script fitted them to its levels and r²SCAN's", "program": "The DFT code and BoltzTraP2 26.3.1", "known_error": "In our only tests with gaps over 1 eV in r²SCAN, on three oxides and TiCoSb, whose gaps reach 2.2 eV, it fell short of all 14 measured coefficients, typically by a third. Our checks add no k-points between the lines that a note describes, so a value can occasionally be off by several times what they show, above all where many bands cross near an edge, as in a supercell."}, "notes": ["Each mass is that of one parabolic band with as many holes and the same conductivity or Seebeck coefficient.", "The values without an axis are for grains of all orientations side by side.", "While one sign of carrier conducts, the coefficient depends on how the relaxation time changes with energy, and not on its length. The second set of values has scattering in proportion to the density of states, which in doped crystals missed measurements by more, nearly always falling short, and sometimes had the wrong sign.", "Doping only moves the Fermi level in the static crystal's bands, which is crude at 10²¹ per cm³. Phonon drag and polarons are left out, and whether the crystal can be so doped or so heated isn't calculated.", "The remaining notes are on the crystal's structure and ground state.", "In our tests on compounds of Rh, Ir, Pd, Pt or Au with oxygen or a halogen, the gap in r²SCAN was typically 30 to 50% narrower than HSE06's, which may itself be too wide."], "caution": "Some of these results are doubtful; see the notes after them.", "values": {"net_doping_per_cm3": [1e+18, 1e+19, 1e+20, 1e+21], "seebeck_coefficient_microvolt_per_K": {"300 K": [782, 584, 385, 187], "600 K": [829, 631, 432, 232], "900 K": [854, 656, 457, 257]}, "seebeck_coefficient_with_scattering_by_density_of_states_microvolt_per_K": {"300 K": [768, 570, 371, 168], "600 K": [808, 609, 411, 210], "900 K": [837, 639, 440, 241]}, "seebeck_coefficient_by_axis_microvolt_per_K": {"a": {"300 K": [790, 591, 393, 198], "600 K": [847, 648, 450, 251], "900 K": [872, 673, 475, 275]}, "c": {"300 K": [779, 580, 382, 183], "600 K": [821, 622, 424, 224], "900 K": [845, 646, 448, 248]}}, "conductivity_over_relaxation_time_1e18_per_ohm_m_s": {"300 K": [0.0056, 0.056, 0.55, 5.4], "600 K": [0.0043, 0.043, 0.43, 4.1], "900 K": [0.0032, 0.032, 0.32, 3.0]}, "conductivity_over_relaxation_time_by_axis_1e18_per_ohm_m_s": {"a": {"300 K": [0.0024, 0.024, 0.24, 2.3], "600 K": [0.002, 0.02, 0.2, 2.0], "900 K": [0.0017, 0.017, 0.16, 1.6]}, "c": {"300 K": [0.012, 0.12, 1.2, 12], "600 K": [0.0088, 0.088, 0.87, 8.3], "900 K": [0.0063, 0.063, 0.63, 5.9]}}, "fermi_level_below_the_valence_band_top_eV": {"300 K": [-0.18, -0.12, -0.06, 0.01], "600 K": [-0.41, -0.29, -0.17, -0.05], "900 K": [-0.66, -0.48, -0.3, -0.11]}, "conductivity_mass_in_electron_masses": {"300 K": [5.1, 5.1, 5.1, 5.2], "600 K": [6.6, 6.6, 6.6, 6.9], "900 K": [8.8, 8.8, 8.8, 9.2]}, "seebeck_mass_in_electron_masses": {"300 K": [9.3, 9.3, 9.3, 8.6], "600 K": [6.7, 6.7, 6.7, 6.3], "900 K": [5.4, 5.4, 5.4, 5.2]}, "highest_power_factor_over_relaxation_time_1e10_W_per_m_K2_s": {"300 K": 19, "600 K": 22, "900 K": 20}, "doping_at_that_power_factor_per_cm3": {"300 K": 1e+21, "600 K": 1e+21, "900 K": 1e+21}, "seebeck_coefficient_at_that_power_factor_microvolt_per_K": {"300 K": 187, "600 K": 232, "900 K": 257}, "gap_of_these_bands_eV": 4.09}, "structure": {"cell": {"a": 4.864, "c": 9.17}, "sites": [["Mg", "2c", "1/3", "2/3", 0.25], ["Pd", "2b", 0, 0, 0], ["F", "12i", 0.0121, 0.3259, 0.1217]], "relaxed_in": "r²SCAN", "starting_structure": "a calculated one from the Alexandria database"}, "ground_state": {"method": "r²SCAN", "program": "dft", "energy_above_hull_meV_per_atom": 8, "magnetic_order": "none"}, "notes_on_the_results": {"notes": ["The holes are so heavy that they may hop rather than move in bands, which the calculation assumes.", "The bands are r²SCAN's, corrected by a fit to HSE06's own levels at 38 k-points. Near the edges the fit misses a point that is left out of it by about 2 meV, on average.", "The bands have a gap of 4.09 eV, against a gap of 2.32 eV in r²SCAN with spin–orbit coupling.", "Within 0.3 eV of their top, the valence bands have maxima at M (one valley), at M (3 valleys, 0.07 eV lower) and at L (3 valleys, shared by 2 bands, 0.28 eV lower). Valleys with a barrier of under 15 meV between them count as one. Where two bands cross, the interpolation can make the crossing look like a valley.", "The sums count the calculated bands' states within 1.2 eV of the band edges, with BoltzTraP2's limit on the Fermi function's argument (fd._FD_XMAX) set to 60. For the second set, our script finds the mean squared velocity at each energy in bins of 0.005 meV, on up to eight randomly shifted k-meshes.", "BoltzTraP2 interpolated the bands from 287 k-points that symmetry leaves distinct, and misses further points near the edges by about 1 meV. The crystal's lattice planes lie up to 9.2 Å apart, so each k-point near a band edge was put on a line of 16 across the zone, at right angles to those planes. As a check, the sums were repeated with lines of half as many, and with a Fourier series that is smoother from one line to the next, each time with other random shifts. That changes the given tables of Seebeck coefficients and conductivities by 1% or less, with a coefficient's size taken as at least 86 μV/K and at most 500.", "The highest power factor is sought among the dopings of 10¹⁷ to 10²¹ per cm³ that give the coefficient the carriers' own sign, and leave the Fermi level within 0.5 eV of the gap. At 300, 600 and 900 K it is still rising at one of those limits.", "The remaining notes are on the crystal's structure and ground state.", "The crystal lies 8 meV per atom above another structure of this formula, a measured one (COD 1537398) in space group R-3."]}, "run_times": {"this_property": ["r²SCAN+SOC single point with band energies, 4 runs (16 atoms, 75 k-points): from 11 s (bands at 35 k-points) to 17 s (bands at 78 k-points) on 16 vCPUs (Intel Xeon), summing to 53 s.", "Gaussian-process model of a hybrid's correction to the bands, 3 runs: 1 to 2 s each on 4 vCPUs (Intel Xeon), summing to 5 s.", "HSE06+SOC single point with band energies, 3 runs (16 atoms, 32 k-points, light settings): from 2.6 min (bands at 12 k-points) to 5.2 min (bands at 9 k-points) on 16 vCPUs (Intel Xeon), summing to 12 min.", "r²SCAN+SOC single point with band energies, 2 runs (16 atoms, 75 k-points, bands at 91 k-points): 54 to 56 s each on 16 vCPUs (Intel Xeon).", "BoltzTraP2, band interpolation and Boltzmann transport, 3 runs (16 atoms, 10 bands): from 15 s to 17 s (both of those: 287 irreducible k-points) on 4 vCPUs (AMD EPYC), summing to 47 s.", "BoltzTraP2, band interpolation and search for valleys (16 atoms, 10 bands, 111 irreducible k-points): 3 s on 4 vCPUs (AMD EPYC).", "Together these used 4.0 vCPU-hours."]}}